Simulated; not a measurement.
{"formula": "CaPt4Zn8", "space_group": "I4/mmm", "property": "plasma frequency and Fermi velocity", "method": {"name": "r²SCAN", "program": "The DFT code and BoltzTraP2 26.3.1", "known_error": "In our tests on 28 metals, its plasma frequencies missed the measured ones by 13% in the median and were mostly too high, most of all in the magnets Fe and FeSn, at 1.7 and 2.6 times the measured."}, "notes": ["BoltzTraP2 interpolated the bands from 1765 irreducible k-points. The sums over the Fermi surface are at 300 K, without spin–orbit coupling. The plasma frequency is Drude's, unscreened. All electrons are taken to have one mean free path λ, which isn't calculated. Correlations that make electrons heavier are left out."], "values": {"plasma_frequency_eV": 5.72, "rms_fermi_velocity_1e5_m_per_s": 7.63, "resistivity_times_mean_free_path_1e-16_ohm_m2": 12.2, "lowest_plasma_frequency_eV": 4.5, "highest_plasma_frequency_eV": 6.24, "resistivity_times_mean_free_path_along_best_axis_1e-16_ohm_m2": 10.3, "resistivity_times_mean_free_path_along_worst_axis_1e-16_ohm_m2": 18.9}, "structure": {"cell": {"a": 8.692, "c": 5.477}, "sites": [["Ca", "2a", 0, 0, 0], ["Pt", "8f", 0.25, 0.25, 0.25], ["Zn", "8i", 0.3436, 0, 0], ["Zn", "8j", 0.2769, 0.5, 0]], "relaxed_in": "r²SCAN", "starting_structure": "a calculated one from the Alexandria database"}, "ground_state": {"method": "r²SCAN", "program": "dft", "energy_above_hull_meV_per_atom": 37, "magnetic_order": "none"}, "notes_on_the_results": {"notes": ["The plasma frequency is 6.24 eV in the ab plane and 4.50 along c, with a root mean square of 5.72. On their own k-mesh, these sums have 0.34 states per eV and atom at the Fermi level.", "The resistivity times λ is 10.3 × 10⁻¹⁶ Ω m² in the ab plane and 18.9 along c, with a harmonic mean of 12.2."]}, "run_times": {"this_property": ["r²SCAN single point with band energies (13 atoms, 256 k-points, bands at 46 k-points): 27 s on 4 vCPUs (AMD EPYC).", "r²SCAN single point with band energies, 9 runs (13 atoms, 256 k-points): from 11 s (bands at 265 k-points) to 38 s (bands at 883 k-points) on 16 vCPUs, summing to 3.9 min.", "BoltzTraP2, band interpolation and Boltzmann transport, 5 runs (13 atoms, 6 bands): from 10 s (46 irreducible k-points) to 47 s (1,765 irreducible k-points) on 4 vCPUs (AMD EPYC), summing to 98 s.", "Together these used 71 vCPU-minutes."]}}